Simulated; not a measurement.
{"formula": "Cs3Nd2HoO6", "space_group": "C2/m", "property": "effective masses", "method": {"name": "r²SCAN without spin–orbit coupling or phonons, as the bare bands' conductivity masses, averaged over each edge's carriers at 300 K", "program": "Our DFT code and BoltzTraP2 26.3.1", "known_error": "We have no test with 4f electrons in the core, and in our tests against HSE06 with spin–orbit coupling, r²SCAN's mean masses were 8% off for the electrons of 12 semiconductors and 13% off for the holes of nine, which were mostly too light."}, "notes": ["A carrier's mass is the harmonic mean over directions.", "The distance to the next band is the least at one k-point, among the states within 0.1 eV of the edge.", "Real 4f levels, which are left out, can lie within the gap, and then take the place of a band edge.", "Coordinates of k are in the reciprocal axes of the conventional cell.", "The remaining notes are on the crystal's structure and ground state.", "Nd and Ho are calculated as trivalent, with their 4f electrons held in the core, so those moments and levels are left out. Their PAW files are pslibrary's, regenerated with an added f projector that was set by agreement with VASP.", "The gap in r²SCAN is usually too narrow, but the 4f levels that are left out, above all Pr's and Tb's, can really lie inside a wide gap, and make the real one narrower still."], "caution": "Some of these results are doubtful; see the notes after them.", "values": {"electron_mass_mₑ": 0.5, "electron_masses_by_direction_mₑ": {"along b": 0.43, "at 2° from a": 0.44, "at 2° from the normal to the ab plane": 0.72}, "electron_density_of_states_mass_mₑ": 1.1, "effective_density_of_conduction_states_at_300_K_per_cm3": 3.1e+19, "conduction_bottom_at": "zone-boundary point k = (0, 1, 0)", "distance_to_the_next_conduction_band_eV": 0.98, "hole_mass_mₑ": 2.8, "hole_masses_by_direction_mₑ": {"at 18° from c": 2.1, "at 18° from the normal to the bc plane": 2.9, "along b": 4.1}, "hole_density_of_states_mass_mₑ": 7.0, "effective_density_of_valence_states_at_300_K_per_cm3": 4.6e+20, "valence_top_at": "Γ", "distance_to_the_next_valence_band_eV": 0.0}, "structure": {"cell": {"a": 6.278, "b": 10.873, "c": 7.198, "beta": 106.88}, "sites": [["Cs", "2a", 0, 0, 0], ["Cs", "4g", 0, 0.3341, 0], ["Nd", "4h", 0, 0.1668, 0.5], ["Ho", "2d", 0, 0.5, 0.5], ["O", "4i", 0.2354, 0, 0.6685], ["O", "8j", 0.2163, 0.3397, 0.6678]], "relaxed_in": "r²SCAN", "starting_structure": "a calculated one from the Alexandria database"}, "ground_state": {"method": "r²SCAN", "program": "our DFT code", "energy_above_hull_meV_per_atom": 9, "magnetic_order_without_4f_moments": "none"}, "notes_on_the_results": {"notes": ["A check of the slopes at some points suggests that the interpolation makes the holes about 8% too heavy."]}, "run_times": {"this_property": ["Our DFT code, r²SCAN single point with band energies, 5 runs (12 atoms, 45 k-points): from 11 s (bands at 276 k-points) to 22 s (bands at 320 k-points) on 16 vCPUs, summing to 84 s.", "BoltzTraP2, band interpolation and Boltzmann transport (12 atoms, 7 bands, 564 irreducible k-points): 9 s on 4 vCPUs (AMD EPYC).", "Together these used 23 vCPU-minutes."]}}